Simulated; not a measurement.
{"formula": "Sc5Pd4Pt", "space_group": "P4/mmm", "property": "electric field gradients and quadrupole couplings", "method": {"name": "r²SCAN", "program": "dft", "known_error": "These runs use's own PAW data, which differ from the ground state's."}, "notes": ["The gradients are for atoms at rest. Vzz is the tensor's principal value of largest size. A coupling is the size of eQVzz/h, for the isotope's tabulated quadrupole moment Q (Stone, IAEA, INDC(NDS)-0833, 2021). A site's number counts its element's sites in the structure's order.", "Spin–orbit coupling is left out, which can move the gradients at and beside Pt. In our tests it moved some heavy elements' by next to nothing, and Bi's in Bi₂Se₃ by over half.", "We haven't compared a gradient at Pt with measurement, so the known error doesn't cover it."], "values": {"sites": {"Sc1": {"Vzz_1e21_V_per_m2": null}, "Sc2": {"Vzz_1e21_V_per_m2": null}, "Sc3": {"Vzz_1e21_V_per_m2": 0.22, "asymmetry": 0.0, "isotope": "45Sc", "quadrupole_coupling_size_MHz": 1.18, "highest_NQR_line_MHz": 0.252}, "Pd1": {"Vzz_1e21_V_per_m2": null}, "Pd2": {"Vzz_1e21_V_per_m2": null}, "Pt": {"Vzz_1e21_V_per_m2": -3.05, "asymmetry": 0.0, "Vzz_axis": "along c"}}}, "structure": {"cell": {"a": 3.296, "c": 16.424}, "sites": [["Sc", "1a", 0, 0, 0], ["Sc", "2g", 0, 0, 0.2005], ["Sc", "2g", 0, 0, 0.4016], ["Pd", "2h", 0.5, 0.5, 0.1004], ["Pd", "2h", 0.5, 0.5, 0.3008], ["Pt", "1d", 0.5, 0.5, 0.5]], "relaxed_in": "r²SCAN", "starting_structure": "a calculated one from the Alexandria database"}, "ground_state": {"method": "r²SCAN", "program": "dft", "energy_above_hull_meV_per_atom": 8, "magnetic_order": "none"}, "notes_on_the_results": {"notes": ["In 10²¹ V/m², Vzz comes out as −0.04 (asymmetry 0.00) at Sc1, −0.07 (asymmetry 0.00) at Sc2, +0.15 (asymmetry 0.00) at Pd1 and −0.26 (asymmetry 0.00) at Pd2. That isn't given as a value, since it changes much with the k-points.", "By Löwdin's projections in the DFT code, Pt's d orbitals hold 9.04 electrons, and dxy + dx²−y² − (dxz + dyz)/2 − dz² is +0.02, with z along the axis of Vzz. These counts move charge from anions to cations, so they compare only between sites with like neighbours, and to about 0.03 electron. A positive imbalance makes Vzz more positive, but uneven p orbitals, which aren't counted, often outweigh it.", "The gradient at Pt is what is left of large parts that cancel.", "At Sc3, a coarser mesh of k-points may change the gradient by up to a quarter, or by 0.04 × 10²¹ V/m² where it is small."]}, "run_times": {"this_property": ["r²SCAN single point with electric field gradients (10 atoms, 2,352 k-points): 70 s on 4 vCPUs (Intel Xeon).", "r²SCAN single point with electric field gradients on a coarser k-mesh as a check (10 atoms, 1,024 k-points): 95 s on 4 vCPUs (Intel Xeon).", "r²SCAN single point (10 atoms, 484 k-points): 25 s on 4 vCPUs (AMD EPYC).", "Together these used 13 vCPU-minutes."]}}